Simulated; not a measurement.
{"formula": "CaZnOS", "space_group": "P6_3mc", "property": "the gap in a hybrid made for molecules, with unscreened exchange at long range", "method": {"name": "a long-range corrected hybrid, starting from the crystal as relaxed in r²SCAN", "program": "dft", "settings": {"hybrid": "LC-wPBE"}, "run_in": "LC-ωPBE", "as_run": ["The DFT code calculated the crystal as relaxed in r²SCAN, with no atom moved, in LC-ωPBE, which has no exact exchange at short range and 100% at long range, on PBE."], "in_general": "CAM-B3LYP (Yanai et al., 2004) and LC-ωPBE (Vydrov and Scuseria, 2006) lack a crystal's screening. Spin–orbit coupling and zero-point motion are left out. Allowing for those, in our tests CAM-B3LYP's gaps were 1 to 3 eV too wide in semiconductors and main-group oxides, and LC-ωPBE's 4 to 5, reaching 5 and 7 with partly filled d shells. CAM-B3LYP was within about 1 eV in alkali halides and alkaline-earth fluorides. The DFT code gives the levels and the moments. Our own scripts find the band edges, taking levels between the k-mesh's points from a like hybrid of shorter range."}, "notes": ["The DFT code calculated the crystal as relaxed in r²SCAN, with no atom moved, in LC-ωPBE, which has no exact exchange at short range and 100% at long range, on PBE."], "values": {"band_gap_by_LC-ωPBE_in_eV": 9.03}, "structure": {"cell": {"a": 3.75, "c": 11.333}, "sites": [["Ca", "2b", "1/3", "2/3", 0], ["Zn", "2a", 0, 0, 0.229], ["O", "2a", 0, 0, 0.0616], ["S", "2b", "1/3", "2/3", 0.3107]], "relaxed_in": "r²SCAN", "starting_structure": "a calculated one from the Materials Project"}, "notes_on_the_results": {"notes": ["Band gap (LC-ωPBE): 9.03 eV, direct, at Γ. r²SCAN's own gap is 3.39 eV, and direct."]}, "run_times": {"this_calculation": ["LC-ωPBE single point (8 atoms, 50 k-points): 9 s on 16 vCPUs (AMD EPYC)."]}}